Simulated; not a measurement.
{"formula": "Sr2Rh4PdSb3", "space_group": "P-4m2", "property": "Mössbauer parameters", "of": {"nucleus": "121Sb"}, "method": {"name": "r²SCAN", "program": "dft", "known_error": "In our tests its isomer shifts missed 16 measured ones by 0.5 mm/s on average, and its quadrupole couplings missed 83 measured ones of various elements, three of them Sb's, by 10% in the median."}, "notes": ["The parameters are for atoms at rest. Velocities are for the γ ray of 37.13 keV. The coupling is eQVzz, for the ground level's tabulated quadrupole moment Q of −543 mb (Stone, IAEA, INDC(NDS)-0833, 2021). A site's number counts its element's sites in the structure's order.", "The isomer shift is against InSb, from the density at the nucleus by a straight line that is fitted to the measured shifts of 16 sites. In our tests that line put InSb itself at +0.47 mm/s, and not at zero. How well it ranks similar crystals hasn't been tested.", "Spin–orbit coupling is left out, which can move the gradients at and beside Sb. In our tests it moved some heavy elements' by next to nothing, and Bi's in Bi₂Se₃ by over half."], "structure": {"cell": {"a": 4.415, "c": 10.883}, "sites": [["Sr", "2g", 0, 0.5, 0.2588], ["Rh", "1a", 0, 0, 0], ["Rh", "1b", 0.5, 0.5, 0], ["Rh", "2g", 0, 0.5, 0.6321], ["Pd", "1c", 0.5, 0.5, 0.5], ["Sb", "1d", 0, 0, 0.5], ["Sb", "2g", 0, 0.5, 0.8681]], "relaxed_in": "r²SCAN", "starting_structure": "a calculated one from the Alexandria database"}, "values": {"sites": {"Sb1": {"isomer_shift_mm_per_s": 1.16, "quadrupole_coupling_mm_per_s": 3.78, "Vzz_1e21_V_per_m2": -8.63, "asymmetry": 0, "Vzz_axis": "along c"}, "Sb2": {"isomer_shift_mm_per_s": 1.93, "quadrupole_coupling_mm_per_s": 3.97, "Vzz_1e21_V_per_m2": -9.04, "asymmetry": 0.35, "Vzz_axis": "along c (towards a neighbouring Rh)"}}, "mean_isomer_shift_mm_per_s": 1.67}, "ground_state": {"method": "r²SCAN", "program": "dft", "energy_above_hull_meV_per_atom": 16, "magnetic_order": "none"}, "notes_on_the_results": {"notes": ["By Löwdin's projections, Sb1's valence shell holds 1.49 s and 3.35 p electrons, of which the p orbital along the axis of Vzz holds 1.16 electrons, and the two across it 1.10 each on average; Sb2's valence shell holds 1.45 s and 3.38 p electrons, of which the p orbital along the axis of Vzz holds 1.14 electrons, and the two across it 1.12 each on average. These counts move charge from anions to cations, so they compare only between sites with like neighbours, and to about 0.03 electron. In our tests an imbalance of under 0.2 electron followed the gradient poorly. In a few test crystals an s electron was worth about −19 mm/s of shift, and a p electron +1."]}, "run_times": {"this_property": ["r²SCAN single point with electric field gradients (10 atoms, 1,960 k-points): 39 s on 16 vCPUs (AMD EPYC).", "r²SCAN single point with electric field gradients (10 atoms, 864 k-points): 61 s on 4 vCPUs (AMD EPYC).", "r²SCAN single point (10 atoms, 384 k-points): 43 s on 4 vCPUs (AMD EPYC).", "Together these used 17 vCPU-minutes."]}}